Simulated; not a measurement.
{"formula": "ScCuZn4", "space_group": "Pmma", "property": "plasma frequency and Fermi velocity", "method": {"name": "r²SCAN", "program": "The DFT code and BoltzTraP2 26.3.1", "known_error": "In our tests on 28 metals, its plasma frequencies missed the measured ones by 13% in the median and were mostly too high, most of all in the magnets Fe and FeSn, at 1.7 and 2.6 times the measured."}, "notes": ["BoltzTraP2 interpolated the bands from 1260 irreducible k-points. The sums over the Fermi surface are at 300 K, without spin–orbit coupling. The plasma frequency is Drude's, unscreened. All electrons are taken to have one mean free path λ, which isn't calculated. Correlations that make electrons heavier are left out."], "values": {"plasma_frequency_eV": 4.67, "rms_fermi_velocity_1e5_m_per_s": 5.27, "resistivity_times_mean_free_path_1e-16_ohm_m2": 13.1, "lowest_plasma_frequency_eV": 3.64, "highest_plasma_frequency_eV": 5.4, "resistivity_times_mean_free_path_along_best_axis_1e-16_ohm_m2": 10.6, "resistivity_times_mean_free_path_along_worst_axis_1e-16_ohm_m2": 19.0}, "structure": {"cell": {"a": 6.95, "b": 3.959, "c": 6.656}, "sites": [["Sc", "2e", 0.25, 0, 0.3744], ["Cu", "2e", 0.25, 0, 0.7684], ["Zn", "2a", 0, 0, 0], ["Zn", "2f", 0.25, 0.5, 0.0522], ["Zn", "4j", 0.0544, 0.5, 0.6848]], "relaxed_in": "r²SCAN", "starting_structure": "a calculated one from the Alexandria database"}, "ground_state": {"method": "r²SCAN", "program": "dft", "energy_above_hull_meV_per_atom": 47, "magnetic_order": "none"}, "notes_on_the_results": {"notes": ["The plasma frequency is 5.40 eV along b, 4.79 along a and 3.64 along c, with a root mean square of 4.67. On their own k-mesh, these sums have 0.46 states per eV and atom at the Fermi level.", "The resistivity times λ is 10.6 × 10⁻¹⁶ Ω m² along b, 12.1 along a and 19.0 along c, with a harmonic mean of 13.1."]}, "run_times": {"this_property": ["r²SCAN single point with band energies, 7 runs (12 atoms, 224 k-points): from 9 s (bands at 81 k-points) to 31 s (bands at 1,260 k-points) on 16 vCPUs (AMD EPYC), summing to 2.2 min.", "BoltzTraP2, band interpolation and Boltzmann transport, 4 runs (12 atoms): from 5 s (6 bands, 81 irreducible k-points) to 14 s (6 bands, 1,260 irreducible k-points) on 4 vCPUs (AMD EPYC), summing to 32 s.", "Together these used 38 vCPU-minutes."]}}